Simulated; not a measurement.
{"kind": "a ferroelectric domain wall's energy and its barrier to moving", "material": "CdSe", "phase": "wurtzite (P6₃mc), whose non-polar parent has flat hexagonal layers. That phase is assumed, and needn't be the stable one, nor switch in practice", "condition": "on its own relaxed lattice", "wall": "180° wall on (31-40), an IDB* with a kink every 3½ cells, whose step moves those kinks", "method": "Plane-wave PAW DFT at 0 K, with no applied field and no zero-point energy, in our DFT code, whose builds are named with the runs below. The main method is r²SCAN+rVV10, on whose forces the structures were relaxed. The periodic cell has 140 sites and two walls, and is 36 Å long. Its first two vectors are the single domain's, and its third was free. The two domains were joined at a plane and relaxed, from 3 starts. The learned potential PET-MAD then relaxed 15 shaken or shifted copies of one wall, and DFT tried 1 of the other forms that it found. The step is a climbing elastic band of 7 images, on which one wall moves by 1.04 Å to its next like place, everywhere at once. PET-MAD relaxed 4 starting paths, and DFT 2 of them, with steps that the potential proposed. All that was done again in r²SCAN and PBEsol, each from its own relaxed crystal. The values in LDA and HSE06 are single points on the main method's structures, stretched to each one's own lattice, which tend to agree better than separate relaxations would. Our DFT code's energies are on a 3×2×1 k-mesh through Γ, where the relaxations had it shifted, at a cutoff of 450 eV (300 in HSE06). Its search for lower electronic states was on for each of those points, which were closed shells, without spin. A real wall moves far more easily, by small nuclei and with the help of heat.", "numerical_checks": "In a few early wurtzites and PbTiO₃, VASP's wall energies and barriers on the same structures lay within 3% of these. In 19 walls a search three times as wide changed no energy by over 0.1%, and lowered no barrier by over 3.4 mJ/m² (7%). In short cells of 17 wurtzites and PbTiO₃ the RPA's wall energies lay 3 to 14% over r²SCAN's, and its barriers within 9%. In AgI, CuI and CuBr its energies were 25 to 290% higher, and its barriers up to 41%. In nine fluorites its energies lay within 3%, but for the Pbca wall's, which were about 10 mJ/m² (35 to 71%) lower, and its barriers were up to 54% higher. In longer cells GaN's values moved by under 1%, and the energy and barrier of PbTiO₃'s 90° wall by 1.5 and 11%.", "series": ["Domain walls in CdSe, on its own relaxed lattice, changing the wall", "The 180° wall on (31-40), an IDB* with a kink every 3½ cells, whose step moves those kinks, in bulk CdSe that is strained across its polar axis, changing the biaxial strain", "The 180° wall on (31-40), an IDB* with a kink every 3½ cells, whose step moves those kinks, in crystals of the wurtzite family on their own lattices, changing the crystal"], "lab_check": "No measured barrier or binding energy was found, nor any directly measured wall energy, so those are unchecked. The main method met five of six marks on walls' structure and gap, which were set beforehand. At GaN's (10-10) wall one domain's Ga layers lie 7.5 pm along c from the other's N layers, against a measured 8 ± 1 (7% less), and the wall expands by 4.7 pm, against 0 ± 4, which is the miss (1.7% of the planes' spacing; Labat et al., doi:10.1021/acsnano.5b03857). That plane is lower than (11-20), as is seen. The gap there is unchanged within 0.4%, where luminescence suggests a fall of 0.55% (arXiv:1607.04036). That met its mark only barely, so small changes of a gap shouldn't be trusted. In GaN with 31% Sc, the steps between facing columns are 2% larger for the metals, and 15% smaller for N, than those imaged in a film that its authors modelled at that share (arXiv:2312.08645).", "wall_energy_mJ_per_m2": {"r²SCAN+rVV10": 119.6, "r²SCAN": 104.4, "PBEsol": 103.4, "LDA": 123.0, "HSE06": 97.7}, "barrier_to_one_step_mJ_per_m2": {"r²SCAN+rVV10": 44.3, "r²SCAN": 43.8, "PBEsol": 47.4, "LDA": 51.3, "HSE06": 44.1}, "agreement": "The methods agree on the sign of the wall's energy, and span 21% of the largest value. The methods agree on the sign of the barrier, and span 15% of the largest value.", "frame": "The wall lies in the xy plane, with the domain A above it and B below, and a step moves it upwards, so that B grows. From the non-polar parent, A's cations are shifted against its anions towards +x, and B's towards −x, and at a 90° wall both towards +z as well. A row is a line of atoms along x.", "in_r²SCAN+rVV10": {"single_domain": {"lattice_Å": {"a": 4.316, "c": 7.043}, "change_of_polarisation_as_the_wall_passes_by_Berry_phases_µC_per_cm2": 98.0}, "expansion_across_the_wall_pm": 12, "offset_of_A's_cation_lattice_from_B's_along_x_and_y_pm": [117, 0], "rows_across_the_wall": {"columns": "element, height above the wall (Å), shift along x (Å) from the middle of its three anions in the basal plane and the two along c", "rows": ["Cd -8.5 -0.876", "Cd -8.1 -0.875", "Cd -7.4 -0.875", "Cd -7.1 -0.874", "Cd -6.4 -0.881", "Cd -6.0 -0.872", "Cd -5.4 -0.884", "Cd -5.0 -0.878", "Cd -4.3 -0.883", "Cd -4.0 -0.865", "Cd -3.3 -0.869", "Cd -2.9 -0.848", "Cd -2.2 -0.778", "Cd -1.9 -0.850", "Cd -1.2 -0.785", "Cd -0.9 -0.748", "Cd -0.2 -0.765", "Cd 0.2 0.765", "Cd 0.9 0.748", "Cd 1.2 0.785", "Cd 1.9 0.850", "Cd 2.2 0.778", "Cd 2.9 0.848", "Cd 3.3 0.869", "Cd 4.0 0.865", "Cd 4.3 0.883", "Cd 5.0 0.878", "Cd 5.4 0.884", "Cd 6.0 0.872", "Cd 6.4 0.881", "Cd 7.1 0.873", "Cd 7.4 0.875", "Cd 8.1 0.875", "Cd 8.5 0.876"]}, "bonds_and_charges": {"about": "An ion's neighbours are the counter-ions within 1.27 times the mean of its three shortest bonds.", "in_a_domain": {"Cd": {"ions_by_number_of_neighbours": {"4": 2}, "shortest_mean_longest_bond_Å": [2.641, 2.643, 2.646], "least_and_most_Bader_charge": [0.82, 0.82]}, "Se": {"least_and_most_Bader_charge": [-0.82, -0.82]}}, "within_2.9_Å_of_the_wall": {"Cd": {"ions_by_number_of_neighbours": {"4": 10}, "shortest_mean_longest_bond_Å": [2.612, 2.645, 2.68], "least_and_most_Bader_charge": [0.82, 0.82]}, "Se": {"least_and_most_Bader_charge": [-0.83, -0.81]}}, "the_same_at_the_top_of_the_step": {"Cd": {"ions_by_number_of_neighbours": {"3": 1, "4": 10}, "shortest_mean_longest_bond_Å": [2.596, 2.641, 2.716], "least_and_most_Bader_charge": [0.82, 0.84]}, "Se": {"least_and_most_Bader_charge": [-0.89, -0.81]}}}, "step": {"wall's_area_in_the_cell_Å2": 109.6, "images'_energies_meV": [0, 137, 303, 251, 192, 250, 303, 129, 0], "share_of_the_step's_dipole_by_formal_charges": [0.0, 0.11, 0.3, 0.41, 0.5, 0.59, 0.7, 0.89, 1.0], "furthest_move": "Cd, by 1.19 Å", "order": "The cell's 2 moving rows go one after another.", "field_that_would_tilt_every_image_below_the_start_to_first_order_MV_per_cm": 17.0}}, "in_r²SCAN": {"lattice_Å": {"a": 4.34, "c": 7.078}, "change_of_polarisation_as_the_wall_passes_by_Berry_phases_µC_per_cm2": 96.8}, "in_PBEsol": {"lattice_Å": {"a": 4.303, "c": 7.021}, "change_of_polarisation_as_the_wall_passes_by_Berry_phases_µC_per_cm2": 98.5}, "band_edges": {"about": "On the k-mesh, with the potentials lined up in the middles of the domains.", "r²SCAN+rVV10": {"gap_of_a_single_domain_eV": 1.094, "gap_of_the_cell_with_walls_eV": 1.121, "shifts_of_its_valence_and_conduction_edges_eV": [0.0, 0.03]}, "HSE06": {"gap_of_a_single_domain_eV": 1.531, "gap_of_the_cell_with_walls_eV": 1.56, "shifts_of_its_valence_and_conduction_edges_eV": [0.0, 0.03]}}, "structure_in_r²SCAN+rVV10": {"about": "The atoms within 5.5 Å of the plane where the domains were joined, in Å.", "cell": [[7.043, 0.0, 0.0], [0.0, 15.562, 0.0], [0.0, 8.973, 36.526]], "atoms": ["Cd 3.004 -1.335 -5.444", "Se 0.360 -1.317 -5.383", "Cd -0.513 7.682 -5.065", "Se 3.885 7.644 -5.077", "Cd 3.004 10.036 -4.395", "Se 0.360 10.065 -4.341", "Cd -0.504 3.488 -4.011", "Se 3.896 3.469 -4.070", "Cd 3.018 5.844 -3.341", "Se 0.374 5.882 -3.343", "Cd -0.497 -0.704 -2.951", "Se 3.900 -0.743 -3.029", "Cd 2.986 1.641 -2.425", "Se 0.321 1.695 -2.275", "Cd -0.497 10.675 -1.906", "Se 3.901 10.628 -1.980", "Cd 2.981 13.007 -1.369", "Se 0.319 13.070 -1.211", "Cd -0.510 6.552 -0.964", "Se 3.860 6.430 -0.921", "Cd 2.997 8.817 -0.304", "Se 0.330 8.892 -0.165", "Cd 0.670 2.297 0.307", "Se 3.336 2.222 0.167", "Cd 4.177 4.563 0.965", "Se -0.194 4.685 0.923", "Cd 0.686 13.671 1.373", "Se 3.348 13.607 1.216", "Cd 4.163 0.440 1.909", "Se -0.234 0.488 1.984", "Cd 0.680 9.475 2.427", "Se 3.345 9.421 2.277", "Cd 4.162 11.820 2.958", "Se -0.234 11.858 3.032", "Cd 0.649 5.271 3.342", "Se 3.292 5.234 3.345", "Cd 4.170 7.628 4.013", "Se -0.230 7.647 4.070", "Cd 0.662 1.077 4.400", "Se 3.306 1.050 4.343", "Cd 4.179 3.434 5.067", "Se -0.219 3.471 5.077", "Cd 0.663 12.451 5.446", "Se 3.307 12.431 5.391"]}, "run_times": ["r²SCAN+rVV10 relaxation of the unit cell in our DFT code, with starts or steps proposed by the learned potential PET-MAD, and its Berry phases (4 atoms): 41 s on 8 vCPUs (AMD EPYC).", "r²SCAN+rVV10 relaxations and elastic bands of a clean wall in our DFT code, with starts or steps proposed by the learned potential PET-MAD (140 atoms): 5,514 s on 16 vCPUs (AMD EPYC).", "r²SCAN+rVV10 single points in our DFT code, with a search for lower electronic states (140 atoms): 440 s on 16 vCPUs (Intel Xeon 6975P-C).", "LDA relaxation of the unit cell in our DFT code, with starts or steps proposed by the learned potential PET-MAD, and its Berry phases (4 atoms): 55 s on 8 vCPUs (AMD EPYC).", "LDA single points in our DFT code, with a search for lower electronic states (140 atoms): 411 s on 16 vCPUs (Intel Xeon Platinum 8488C).", "HSE06 relaxation of the unit cell in our DFT code, with starts or steps proposed by the learned potential PET-MAD (4 atoms): 63 s on 8 vCPUs (Intel Xeon).", "HSE06 single points in our DFT code, with a search for lower electronic states (140 atoms): 104 s on one H100.", "r²SCAN relaxation of the unit cell in our DFT code, with starts or steps proposed by the learned potential PET-MAD, and its Berry phases (4 atoms): 85 s on 8 vCPUs (Intel Xeon).", "r²SCAN relaxations and elastic bands of a clean wall in our DFT code, with starts or steps proposed by the learned potential PET-MAD (140 atoms): 4,443 s on 16 vCPUs (AMD EPYC).", "r²SCAN single points in our DFT code, with a search for lower electronic states (140 atoms): 2,212 s on 16 vCPUs (Intel Xeon).", "PBEsol relaxation of the unit cell in our DFT code, with starts or steps proposed by the learned potential PET-MAD, and its Berry phases (4 atoms): 73 s on 8 vCPUs (Intel Xeon).", "PBEsol relaxations and elastic bands of a clean wall in our DFT code, with starts or steps proposed by the learned potential PET-MAD (140 atoms): 3,483 s on 16 vCPUs (AMD EPYC).", "PBEsol single points in our DFT code, with a search for lower electronic states (140 atoms): 374 s on 16 vCPUs (Intel Xeon 6975P-C)."]}